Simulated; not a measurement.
{"formula": "Ca3La2Pd2", "space_group": "C2/m", "property": "Bader charges", "method": {"name": "r²SCAN, with Bader's analysis of the density", "program": "our DFT code", "known_error": "In our tests on over 100 crystals, our DFT code's and VASP's mean charges of an element differed by 0.01 e in the median, and by about 0.3 e at most, in perchlorates, where our DFT code's match a calculation with all the electrons."}, "notes": ["Sites are numbered by element in the order of the structure's list, and are given only where an element's atoms differ by 0.05 e or more.", "A Bader charge is not an oxidation state: in a salt it's usually smaller, and in an alloy it also counts how the atoms share the space.", "Our own script averages the atoms' charges, and gives any maximum of the density on a bond between two like atoms of a non-metal or metalloid to those atoms.", "Electrons between the atoms, as in an electride, count as an atom's unless the density has a maximum there.", "The remaining notes are on the crystal's structure and ground state.", "r²SCAN can give a metal moments that are too large, or that the real one lacks, and can choose the wrong order."], "caution": "The crystal's structure or ground state is in some doubt; see the notes after the results.", "values": {"mean_charges_e": {"Ca": 1.16, "La": 0.46, "Pd": -2.21}, "charges_of_unlike_sites_e": {"Ca1": 1.22, "Ca2": 1.14}, "mean_basin_volumes_Å3": {"Ca": 19.0, "La": 39.3, "Pd": 42.2}}, "structure": {"cell": {"a": 12.901, "b": 3.959, "c": 9.433, "beta": 114.08}, "sites": [["Ca", "2a", 0, 0, 0], ["Ca", "4i", 0.1206, 0, 0.4272], ["La", "4i", 0.3237, 0, 0.1849], ["Pd", "4i", 0.3222, 0, 0.7727]], "relaxed_in": "r²SCAN", "starting_structure": "a calculated one from the Alexandria database"}, "ground_state": {"method": "r²SCAN", "program": "our DFT code", "energy_above_hull_meV_per_atom": 43, "magnetic_order": "ferromagnetic", "kind_of_order_is_decided_in_this_method": false}, "notes_on_the_results": {"notes": ["The remaining notes are on the crystal's structure and ground state.", "The magnetic order is undecided, since a rougher run with opposed spins, which are slight within the atomic spheres, ended near or below parallel spins and wasn't followed up."]}, "run_times": {"this_property": ["Our DFT code, r²SCAN single point with Bader charges (7 atoms, 432 k-points, spin-polarised): 3.2 min on 16 vCPUs (AMD EPYC)."]}}